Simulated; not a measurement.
{"formula": "Mg2CdO2(SO4)", "space_group": "P-1", "property": "orbital make-up of the electronic states", "method": {"name": "r²SCAN, with Löwdin's projections of the states", "program": "our DFT code", "known_error": "In our tests on 61 crystals, our DFT code and VASP agreed within 0.05 eV on a centre and 1 point on a share nine times in ten, but another choice of orbitals often changes a share by 10 to 60% of itself, and typically moves a centre by 0.1 eV, or by 0.3 for an early metal's d and 0.7 for a metal's p."}, "notes": ["Our DFT code projects the states on free atoms' orbitals, made orthogonal by Löwdin's method, and our own script averages over energy, so counts and shares are approximate.", "A shell's centre is the mean energy of the middle 80% of its filled states, over all its element's atoms, and its marks are the means around their 10% and 90% points. Its count includes its share of the bonds, so a formally empty shell has one too.", "What a shell has below the lowest energy that is counted, as in the 2s bands of N, O and F, is left out, so its count can be short.", "In our tests against measurement (in arXiv:1505.05245 and arXiv:2007.11150), r²SCAN put the d states of Zn and Cd 1.6 to 3.2 eV too high.", "Energies are from the valence-band top, and states are counted down to −12 eV, or −17 for Cd 4d. A shell may have gaps between its marks, so its centre is a mean and needn't be a level. Weight in a distant band can pull a mark far out, and the centre too.", "The shares of the highest filled and the lowest empty state are means over any states that are degenerate with them. Those within 0.3 eV can differ, since a flatter band nearby can outweigh that state.", "The remaining notes are on the crystal's structure and ground state.", "The gap in r²SCAN is typically 20 to 30% too narrow, by our tests."], "caution": "Some of these results are doubtful; see the notes after them.", "values": {"filled_shells": {"Cd 4d": {"electrons_per_atom": 10.0, "centre_eV": -6.17, "lower_mark_eV": -6.6, "upper_mark_eV": -4.8}, "S 3p": {"electrons_per_atom": 1.2, "centre_eV": -7.54, "lower_mark_eV": -8.2, "upper_mark_eV": -4.9}, "O 2p": {"electrons_per_atom": 5.1, "centre_eV": -3.18, "lower_mark_eV": -7.6, "upper_mark_eV": -0.8}}, "shares_within_0.3_eV_of_the_valence_band_top_percent": {"O 2p": 87, "Cd 4d": 8, "the rest": 5}, "shares_within_0.3_eV_of_the_conduction_band_bottom_percent": {"O 2p": 10, "Cd 4d": 1, "the rest": 89}, "shares_of_the_highest_filled_state_percent": {"O 2p": 88, "Cd 4d": 9, "the rest": 4}, "shares_of_the_lowest_empty_state_percent": {"O 2p": 8, "Cd 4d": 1, "the rest": 91}}, "structure": {"cell": {"a": 6.454, "b": 6.615, "c": 6.638, "alpha": 75.04, "beta": 61.46, "gamma": 88.6}, "sites": [["Mg", "2i", 0.1699, 0.2163, -0.0001], ["Mg", "2i", 0.3116, 0.6293, 0.5573], ["Cd", "2i", 0.1588, 0.168, 0.5112], ["S", "2i", 0.3074, 0.7157, 0.0375], ["O", "2i", 0.0627, 0.8179, 0.6575], ["O", "2i", 0.1533, 0.8861, 0.033], ["O", "2i", 0.2373, 0.6027, 0.2862], ["O", "2i", 0.2715, 0.5696, 0.919], ["O", "2i", 0.3353, 0.3151, 0.6444], ["O", "2i", 0.4427, 0.189, 0.0925]], "relaxed_in": "r²SCAN", "starting_structure": "a calculated one from the Open Quantum Materials Database"}, "ground_state": {"method": "r²SCAN", "program": "our DFT code", "energy_above_hull_meV_per_atom": 44, "magnetic_order": "none"}, "notes_on_the_results": {"notes": ["The rest of the states lies in shells that aren't named, such as most elements' outer s, or in no orbital, as between the atoms. At the conduction-band bottom it is so large that the named shells are a poor description. Most metals' empty p shells aren't projected on, so their neighbours' counts and shares take in part of that weight."]}, "run_times": {"this_property": ["Our DFT code, r²SCAN single point with density of states (20 atoms, 100 k-points, 900-point k-mesh for the density of states): 1.7 min on 16 vCPUs (Intel Xeon)."]}}